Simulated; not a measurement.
{"formula": "CaLa2Pd4Al3", "space_group": "P-4m2", "property": "optical response and colour of a metal", "method": {"name": "r²SCAN", "program": "dft", "known_error": "In our tests on 21 metals, its reflectance near 633 nm missed the measured one by 4 percentage points in the median, but by 19 to 28 in copper, TiN and AuAl₂, and in an earlier test by 38 in VN."}, "notes": ["The spectrum is that of independent particles, without local fields or spin–orbit coupling. The free electrons' damping isn't calculated, but taken as 0.1 eV. The transitions between bands are smeared by 0.1 eV, and their lifetimes, which would smooth peaks and dips, are left out.", "A reflectance is a flat surface's at normal incidence, and the colour is that of its mirror reflection in daylight. They and ε are means over polarisations. The film is free-standing and has that mean ε, and the sunlight is AM1.5G. The sphere is far smaller than the wavelength, and a value for a range is a mean over photon energy. The dip is the lowest clear local minimum from 390 to 750 nm, and its place is only rough.", "r²SCAN misplaces the f levels of La, so the transitions from or to them are unreliable.", "The lowest plasmon is taken as the first energy at which ε₁ rises through zero with an ε₂ under 2, or under 5 if that zero is sharp. The strongest peak of energy loss can lie far higher. Over 8 eV ε₁ often grazes zero, so the plasmon can be many eV wide, and another zero could have counted. Its energy hasn't been tested against measurement."], "structure": {"cell": {"a": 4.445, "c": 10.766}, "sites": [["Ca", "1a", 0, 0, 0], ["La", "2g", 0, 0.5, 0.2709], ["Pd", "1c", 0.5, 0.5, 0.5], ["Pd", "1d", 0, 0, 0.5], ["Pd", "2g", 0, 0.5, 0.8462], ["Al", "1b", 0.5, 0.5, 0], ["Al", "2g", 0, 0.5, 0.6117]], "relaxed_in": "r²SCAN", "starting_structure": "a calculated one from the Alexandria database"}, "values": {"unscreened_plasma_energy_of_free_electrons_eV": 3.58, "least_unscreened_plasma_energy_over_polarisations_eV": 2.5, "polarisation_of_plasmon_and_onset": "across c", "lowest_plasmon_eV": 11.75, "interband_onset_eV": null, "reflectance_percent": {"450 nm": 38, "550 nm": 56, "633 nm": 56, "650 nm": 56}, "permittivity_at_633_nm": {"ε1": -5.1, "ε2": 13}, "dip_in_reflectance": {"wavelength_nm": 410, "reflectance_percent": 35}, "interband_ε2": {"0.5 eV": 87, "0.75 eV": 45, "1 eV": 32, "1.25 eV": 24, "1.5 eV": 18, "2 eV": 13, "3 eV": 7.4, "5 eV": 6.1}, "plasmonic_quality_−ε1/ε2_at_633_nm": 0.39, "colour_CIELAB": {"L*": 79, "a*": -3, "b*": 17, "C*": 17}, "sunlight_absorbed_by_an_opaque_piece_percent": 38, "daylight_through_a_10_nm_film_percent": 39, "width_of_hyperbolic_range_eV": 0.0, "absorption_of_a_small_sphere_in_water_um2_per_um3": {"400 to 700 nm": 28, "700 to 1350 nm": 6.0}, "mean_interband_ε2_from_800_to_2500_nm": 37}, "ground_state": {"method": "r²SCAN", "program": "dft", "energy_above_hull_meV_per_atom": 77, "magnetic_order": "none"}, "notes_on_the_results": {"notes": ["The free electrons' plasma energy is 3.58 eV (4.0 across c and 2.5 along c). The plasmon is given for light polarised across c, where the crystal conducts best. That polarisation's ε₁ first rises through zero at 2.96 eV, but with an ε₂ of 7.0 that is too damped to count as a plasmon. The lowest zero that is sharp, or has little loss, is the plasmon at 11.75 eV.", "Up to 8 eV, the mean ε₂ of the transitions between bands has a local peak of 9.8 at 3.3 eV. For light polarised across c, the ε₂ of the transitions between bands is already over 1 at 0.3 eV, the lowest energy that is looked at, so no onset is given. A clear window, in which it stays under 1 just above the plasmon, is looked for only where the plasmon lies under 5 eV.", "At 633 nm, depending on the polarisation, it reflects 55% across c and 59% along c, a contrast of 4 points.", "Between 0.5 and 5 eV, a small sphere of it in water absorbs with its most prominent peak at 2.63 eV, where its cross-section for each volume is 38 μm² per μm³ and ε is −1.6 + 6.6i for the polarisation that absorbs most. By 5 eV that cross-section has risen further, to 72. The sphere's plasmon needs ε₁ near −3.5 and a small ε₂.", "From 3.49 eV to 3.87 eV, ε₁ is negative for one polarisation and positive for another, and that is the widest of several such stretches. But to count as hyperbolic it has to be larger in size than ε₂ in both, and no such range is 0.05 eV wide. Within that stretch it comes nearest at 3.68 eV, where ε is 1.0 + 7.6i across c and −2.6 + 11i along c."]}, "run_times": {"this_property": ["r²SCAN single point with independent-particle optics (10 atoms, 294 k-points, 147-point k-mesh for the optics, 171 bands, k·p interpolation between the k-points): 3.3 min on 4 vCPUs (Intel Xeon)."]}}